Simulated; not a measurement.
{"formula": "Cs2Hg3S4", "space_group": "Ibam", "property": "relaxed structure and ground state", "method": {"name": "vdW-DF2", "program": "VASP 6.6.1", "in_general": "The crystal is relaxed with density functional theory in VASP, a plane-wave PAW code, using vdW-DF2, a nonlocal van der Waals functional, with spin. DFT starts from a learned potential's guess (PET-MAD or PET-OMat) where that lies near the starting structure, and from the starting structure too where the guess goes far. A few collinear magnetic orders are tried wherever a moment survives, and the relaxation keeps the starting symmetry unless such an order lowers it. All this is at 0 K, for perfectly ordered crystals, without zero-point energy, spin–orbit coupling or a Hubbard U. VASP gives the energies, forces and stresses, and our own optimiser moves the atoms and the cell, with the stress corrected for the finite cutoff."}, "values": {"volume_Å3_per_atom": 33.26, "density_g_per_cm3": 5.52, "formation_energy_eV_per_atom": -0.576, "band_gap_eV": 1.38, "least_direct_gap_eV": 1.4, "magnetic_order": "none"}, "structure": {"cell": {"a": 6.555, "b": 12.348, "c": 14.791}, "sites": [["Cs", "8j", 0.2423, 0.3779, 0], ["Hg", "4a", 0, 0, 0.25], ["Hg", "8g", 0, 0.3473, 0.25], ["S", "16k", 0.2277, 0.1299, 0.139]], "relaxed_in": "vdW-DF2", "starting_structure": "a measured one from the Crystallography Open Database", "before_relaxation": {"space_group": "Ibam", "cell": {"a": 6.278, "b": 11.601, "c": 14.431}, "sites": [["Cs", "8j", 0.2418, 0.3788, 0], ["Hg", "4a", 0, 0, 0.25], ["Hg", "8g", 0, 0.3402, 0.25], ["S", "16k", 0.2205, 0.1316, 0.143]]}}, "measured": ["Measured at 293 K: a = 6.278 Å, b = 11.601 Å and c = 14.431 Å (Islam et al., Chemistry of Materials, 2014; COD 4002165). The relaxed volume is 13.9% larger. In the measured cell, the relaxed fractional coordinates put every atom within 0.09 Å of its measured place."], "notes_on_the_results": {"notes": ["Relaxed Cs₂Hg₃S₄: space group Ibam, 18 atoms in the primitive cell, 33.26 Å³ per atom, 5.52 g/cm³", "Neighbours: Cs has 8 S at 3.69 to 3.95 Å [CsS₈ cube]. Hg1 has 4 S at 2.74 Å [HgS₄ tetrahedron, angles 106 to 114°]. Hg2 has 2 S at 2.44 Å (167° apart) [2 more S at 3.48 Å]. S has 2 Hg at 2.44 and 2.74 Å (94° apart) and 4 Cs at 3.69 to 3.95 Å. The shortest Hg–Hg distance is 3.77 Å.", "Formation energy: −0.576 eV per atom, from bcc Cs (space group Im-3m), fcc Hg (space group Fm-3m, not its usual form) and orthorhombic S₈ (space group Fddd).", "Magnetism: no moments survive from a start with parallel spins.", "Band gap (vdW-DF2): 1.38 eV, indirect, from a point near k = (0.33, 0, 1) to Γ. The least direct gap is 1.40 eV, at Γ. Here k is in the reciprocal axes of the conventional cell."]}, "run_times": {"this_calculation": ["VASP, vdW-DF2 single point, 2 runs (18 atoms): 2.5 min (16 k-points, spin-polarised, light settings) and 3.0 min (45 k-points) on 32 vCPUs.", "The learned potential PET-OMat, finite-difference Hessian to precondition DFT's relaxation (18 atoms): 10 s on 4 vCPUs (AMD EPYC).", "VASP, vdW-DF2 relaxation (18 atoms, 16 k-points, 5 steps): 7.2 min on 32 vCPUs (AMD EPYC).", "VASP, vdW-DF2 single point with band energies (18 atoms, 24 k-points, bands at 89 k-points): 7.3 min on 32 vCPUs (AMD EPYC).", "Together these used 11 vCPU-hours."]}}